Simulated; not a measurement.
{"formula": "K2UO4", "space_group": "I4/mmm", "property": "lattice thermal conductivity", "of": {"temperature_K": 300}, "method": {"name": "the phonons' Boltzmann equation by relaxation times, with three-phonon and isotope scattering, and wave-like tunnelling between branches, on forces from r²SCAN", "program": "The DFT code and phono3py 4.13, with our own scripts for the force constants", "known_error": "In our tests near 300 K, some in PBEsol, crystals that were too anharmonic for this method or had imaginary modes came out at 0.3 to 4 times the measured value."}, "notes": ["An element's sites are numbered in the order in which the structure lists them.", "Wavevectors q are in the reciprocal axes of the conventional cell.", "The vibrations are calculated without spin–orbit coupling, which can shift them with such heavy atoms.", "The remaining notes are on the crystal's structure and ground state.", "Where empty 5f levels set the gap, that in r²SCAN can be far narrower than a hybrid functional's, and we haven't tested it against measurement.", "With spin–orbit coupling a gap in r²SCAN is usually too narrow, so it needn't be nearer the real one than the gap without."], "caution": "Some of these results are doubtful; see the notes after them.", "structure": {"cell": {"a": 4.34, "c": 13.2}, "sites": [["K", "4e", 0, 0, 0.3491], ["U", "2a", 0, 0, 0], ["O", "4c", 0, 0.5, 0], ["O", "4e", 0, 0, 0.146]], "relaxed_in": "r²SCAN", "starting_structure": "a measured one from the Crystallography Open Database"}, "values": {"conductivity_W_per_m_K": null}, "ground_state": {"method": "r²SCAN", "program": "dft", "energy_above_hull_meV_per_atom": 0, "magnetic_order": "none"}, "notes_on_the_results": {"notes": ["The conductivity isn't settled, since the fitted force constants give imaginary phonons, among them one of 8i cm⁻¹ at q = (1/2, 1/2, 0) (in the Brillouin zone of I4/mmm), with 90% of its kinetic energy on O (58% on O2 and 32% on O1), which may be the fit's error or a real instability.", "With the imaginary modes simply left out, phono3py gives 2.0 W/(m K) at 300 K, as a mean over directions, with principal values from 1.5 to 2.2. That is by relaxation times and tunnelling, and without four-phonon scattering. It may be far off, and counts as no value. In our test in DFT, five real crystals with modes of up to 110i cm⁻¹ came out at 0.3 to 1.9 times their measured conductivities.", "Its harmonic spectrum, by frozen waves, leaves it unsettled whether any mode is imaginary. The lowest came out at 8i cm⁻¹ at q = (1/2, 1/2, 0)."]}, "run_times": {"this_property": ["Drawing of randomly displaced supercells: 1 s on 4 vCPUs (Intel Xeon).", "r²SCAN single point, 102 runs: from 15 s (21 atoms, 2×2×2 k-mesh) to 74 s (35 atoms, 12 k-points) on 4 vCPUs (AMD EPYC), summing to 66 min.", "r²SCAN DFPT permittivity and Born charges with their ground state (7 atoms, 147 k-points, 256-point k-mesh for the field's response in a reduced basis, 576-point k-mesh for the sum of the electric susceptibility): 3.3 min on 4 vCPUs (AMD EPYC).", "phono3py, harmonic phonons, after a fit of force constants to given forces (7 atoms, 1,690 q-points): 13 s on 16 vCPUs (AMD EPYC).", "phono3py, phonon Boltzmann transport by relaxation times with three-phonon scattering, after a fit of force constants to given forces (7 atoms, 1,690 q-points): 1.8 min on 16 vCPUs (AMD EPYC).", "Together these used 5.2 vCPU-hours."]}}